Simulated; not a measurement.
{"formula": "CoFeCrO4", "space_group": "Imma", "property": "electronic permittivity and Born charges", "method": {"name": "HSE06 perturbation theory, with the ions held, on the structure from r²SCAN+U (U = 2.3 eV on Co, 2.5 eV on Fe and 1 eV on Cr), in its magnetic order", "program": "dft", "known_error": "In our tests of HSE06 on 15 magnetic insulators, beside four in which it gave no value or didn't finish, the electronic permittivity was typically 6% from the measured one, and no crystal's mean error was much over 10%, except in two compounds of Eu, whose values were 20 and 51% too high."}, "notes": ["The indices and the reflectance, at normal incidence, hold well below the gap and above the vibrations, and the polarisability is by Clausius and Mossotti's relation. A single permittivity is a mean over directions, and the single index and the reflectance follow from the mean electronic permittivity. The principal indices are listed lowest first, and the birefringence is their spread.", "Tensors have x along a and y in the plane of a and b, and a Born tensor is that of the atom at its site's listed position, with a row for each direction of the field. An element's sites are numbered in the structure's order.", "The structure's stability wasn't tested in HSE06.", "The remaining notes are on the crystal's structure and ground state.", "In our tests on oxides, the gap in r²SCAN with a U missed measured ones by 0.5 eV on average, and was about as often too wide as too narrow.", "r²SCAN+U can choose the wrong magnetic order, or give one to a crystal that really has none."], "caution": "The crystal's structure or ground state is in some doubt; see the notes after the results.", "values": {"electronic_permittivity": 5.22, "refractive_index": 2.29, "principal_refractive_indices": [2.231, 2.282, 2.341], "birefringence": 0.11, "reflectance_below_the_gap": 0.153, "electronic_polarisability_Å3_per_formula_unit": 10.2, "electronic_permittivity_tensor": [[4.98, 0, 0], [0, 5.48, 0], [0, 0, 5.21]], "born_charges_e": [{"site": "Co", "mean": 2.14, "tensor": [[2.19, 0, 0.17], [0, 2.25, 0], [0.17, 0, 1.97]]}, {"site": "Fe", "mean": 3.28, "tensor": [[3.44, 0, 0], [0, 3.1, 0], [0, 0, 3.3]]}, {"site": "Cr", "mean": 3.21, "tensor": [[2.85, 0, 0], [0, 3.5, -0.16], [0, -0.24, 3.28]]}, {"site": "O1", "mean": -2.13, "tensor": [[-1.54, 0, 0], [0, -2.45, 0.66], [0, 0.53, -2.41]]}, {"site": "O2", "mean": -2.18, "tensor": [[-2.7, 0, 0.55], [0, -1.97, 0], [0.7, 0, -1.87]]}]}, "structure": {"cell": {"a": 5.852, "b": 5.922, "c": 8.415}, "sites": [["Co", "4c", 0.25, 0.25, 0.25], ["Fe", "4e", 0, 0.25, 0.6331], ["Cr", "4a", 0, 0, 0], ["O", "8h", 0, 0.0067, 0.2355], ["O", "8i", 0.23, 0.25, -0.0006]], "relaxed_in": "r²SCAN+U (U = 2.3 eV on Co, 2.5 eV on Fe and 1 eV on Cr)", "starting_structure": "a calculated one from the Materials Project"}, "ground_state": {"method": "r²SCAN+U", "program": "dft", "energy_above_hull_meV_per_atom": 15, "magnetic_order": "ferrimagnetic"}, "notes_on_the_results": {"notes": ["The remaining notes are on the crystal's structure and ground state.", "Another structure of this formula, one from OQMD in space group P4_122, lies 7 meV per atom below the crystal."]}, "run_times": {"this_property": ["HSE06 single point (14 atoms, 3×3×3 k-mesh, spin-polarised): 66 s on 16 vCPUs (AMD EPYC).", "HSE06 DFPT permittivity and Born charges with their ground state (14 atoms, 3×3×3 k-mesh, further k-points of its own for the field's response, spin-polarised): 2.9 min on 16 vCPUs (AMD EPYC).", "Together these used 64 vCPU-minutes."]}}